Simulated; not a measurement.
{"formula": "SrCoO3", "space_group": "C2/c", "property": "magnetic ordering temperature, exchange couplings and magnons", "method": {"name": "r²SCAN+U (U = 2.3 eV on Co) fit to collinear orders' energies, with a classical Monte Carlo", "program": "The DFT code and UppASD 6.0.2", "known_error": "On oxides and fluorides with a U it was mostly too low, and came within a quarter of the measured ordering temperature for 7 of 9 in our first test but only 1 of 11 in a second, where it gave 0.1 to 2 times the measured one, and it was far too high for a ferromagnetic iodide."}, "notes": ["The couplings are from the energies of collinear orders, with the relaxed crystal held. 16 runs were made, in cells of up to 20 atoms. The k-meshes have 40 to 80 points.", "The magnons are from linear spin-wave theory without anisotropy.", "The Curie–Weiss temperature is much rougher than an ordering temperature, and can have the wrong sign where couplings compete.", "A coupling's neighbours are the number of such pairs that an atom of its first site has, on average.", "With the same couplings, quantum spins S would have mean-field and Curie–Weiss temperatures (S + 1)/S times as large as these classical ones.", "With a U the couplings and magnons may still be too strong. Classical spins order too low, which can hide that in the temperature.", "The remaining notes are on the crystal's structure and ground state.", "In our tests on oxides, the gap in r²SCAN with a U missed measured ones by 0.5 eV on average, and was about as often too wide as too narrow.", "r²SCAN+U can choose the wrong magnetic order, or give one to a crystal that really has none."], "structure": {"cell": {"a": 5.441, "b": 9.309, "c": 4.824, "beta": 98.29}, "sites": [["Sr", "4e", 0, 0.3333, 0.25], ["Co", "4a", 0, 0, 0], ["O", "4e", 0, 0.8463, 0.25], ["O", "8f", 0.2304, 0.0764, 0.3001]], "relaxed_in": "r²SCAN+U (U = 2.3 eV on Co)", "starting_structure": "a calculated one from the Alexandria database"}, "values": {"neel_temperature_K": 12, "mean_field_temperature_K": 15, "curie_weiss_temperature_K": -9.7, "model_keeps_the_order": true, "magnon_bandwidth_meV": 9.3, "fastest_magnon_speed_km_per_s": 3.1, "slowest_magnon_speed_km_per_s": 2.4, "mean_spins_with_what_they_induce_μB": {"Co": 1.0}, "chief_couplings": [{"pair": "Co–Co", "distance_Å": 2.41, "neighbours": 2, "spins": "opposed", "J_meV": -0.73}, {"pair": "Co–Co", "distance_Å": 4.82, "neighbours": 2, "spins": "parallel", "J_meV": 0.32}, {"pair": "Co–Co", "distance_Å": 5.39, "neighbours": 2, "spins": "opposed", "J_meV": -0.41}, {"pair": "Co–Co", "distance_Å": 5.39, "neighbours": 2, "spins": "opposed", "J_meV": -0.32}, {"pair": "Co–Co", "distance_Å": 5.62, "neighbours": 2, "spins": "opposed", "J_meV": -0.15}, {"pair": "Co–Co", "distance_Å": 5.74, "neighbours": 4, "spins": "parallel", "J_meV": 0.02}]}, "ground_state": {"method": "r²SCAN+U", "program": "dft", "energy_above_hull_meV_per_atom": 7, "magnetic_order": "antiferromagnetic"}, "notes_on_the_results": {"notes": ["They are fitted to E = −Σ J e·e over pairs of unit vectors, so a positive J favours parallel spins. There are 7 couplings, out to 5.7 Å, which take in those of longer bonds. Of the couplings, 1 is too small to tell from none, and taken as none. The fit misses the energies by 0.01 meV per spin, where those energies span 3.2 meV per spin.", "All of one atom's couplings add up to: Co +3.93 meV. In such a sum each counts as positive where it favours this order. In the model, parallel spins lie 3.2 meV per spin above this order, with the structure held.", "In the model this order is stable against every small turn, so no spiral, canting or other order lies lower."]}, "run_times": {"this_property": ["r²SCAN+U single point, 9 runs (spin-polarised): from 14 s (10 atoms, 80 k-points) to 30 s (20 atoms, 45 k-points) on 4 vCPUs (AMD EPYC), summing to 3.5 min.", "r²SCAN+U single point, 7 runs (20 atoms, spin-polarised): from 8 s (40 k-points) to 18 s (48 k-points) on 16 vCPUs (AMD EPYC), summing to 99 s.", "UppASD, classical Heisenberg Monte Carlo temperature scan with the model's ground state and spin waves (4 spins and 28 couplings per cell, supercells of some thousands of spins): 24 s on 16 vCPUs (AMD EPYC).", "Together these used 47 vCPU-minutes."]}}